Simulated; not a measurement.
{"formula": "MgAgAu4Al2", "space_group": "R-3m", "property": "optical response and colour of a metal", "method": {"name": "r²SCAN", "program": "dft", "known_error": "In our tests on 21 metals, its reflectance near 633 nm missed the measured one by 4 percentage points in the median, but by 19 to 28 in copper, TiN and AuAl₂, and in an earlier test by 38 in VN."}, "notes": ["The spectrum is that of independent particles, without local fields or spin–orbit coupling. The free electrons' damping isn't calculated, but taken as 0.1 eV. The transitions between bands are smeared by 0.1 eV, and their lifetimes, which would smooth peaks and dips, are left out.", "A reflectance is a flat surface's at normal incidence, and the colour is that of its mirror reflection in daylight. They and ε are means over polarisations. The film is free-standing and has that mean ε, and the sunlight is AM1.5G. The sphere is far smaller than the wavelength, and a value for a range is a mean over photon energy. The dip is the lowest clear local minimum from 390 to 750 nm, and its place is only rough.", "r²SCAN puts the filled d bands of Au too high, so any transitions from them begin too low, in a true metal by some tenths of an eV.", "The lowest plasmon is taken as the first energy at which ε₁ rises through zero with an ε₂ under 2, or under 5 if that zero is sharp. The strongest peak of energy loss can lie far higher. Over 8 eV ε₁ often grazes zero, so the plasmon can be many eV wide, and another zero could have counted. Its energy hasn't been tested against measurement."], "values": {"unscreened_plasma_energy_of_free_electrons_eV": 8.09, "least_unscreened_plasma_energy_over_polarisations_eV": 7.86, "polarisation_of_plasmon_and_onset": "none, as they are those of the mean ε", "lowest_plasmon_eV": 14.63, "interband_onset_eV": null, "reflectance_percent": {"450 nm": 77, "550 nm": 71, "633 nm": 69, "650 nm": 69}, "permittivity_at_633_nm": {"ε1": -14, "ε2": 21}, "dip_in_reflectance": {"wavelength_nm": 620, "reflectance_percent": 69}, "interband_ε2": {"0.5 eV": 52, "0.75 eV": 39, "1 eV": 24, "1.25 eV": 17, "1.5 eV": 16, "2 eV": 20, "3 eV": 6.2, "5 eV": 3.8}, "plasmonic_quality_−ε1/ε2_at_633_nm": 0.65, "colour_CIELAB": {"L*": 88, "a*": -1, "b*": -4, "C*": 4}, "sunlight_absorbed_by_an_opaque_piece_percent": 22, "daylight_through_a_10_nm_film_percent": 18, "width_of_hyperbolic_range_eV": 0.0, "absorption_of_a_small_sphere_in_water_um2_per_um3": {"400 to 700 nm": 12, "700 to 1350 nm": 3.2}, "mean_interband_ε2_from_800_to_2500_nm": 27}, "structure": {"cell": {"a": 4.543, "c": 22.362}, "sites": [["Mg", "3a", 0, 0, 0], ["Ag", "3b", 0, 0, 0.5], ["Au", "6c", 0, 0, 0.121], ["Au", "6c", 0, 0, 0.3712], ["Al", "6c", 0, 0, 0.248]], "relaxed_in": "r²SCAN", "starting_structure": "a calculated one from the Alexandria database"}, "ground_state": {"method": "r²SCAN", "program": "dft", "energy_above_hull_meV_per_atom": 49, "magnetic_order": "none"}, "notes_on_the_results": {"notes": ["The free electrons' plasma energy is 8.09 eV (8.2 across c and 7.9 along c). The mean ε₁ first rises through zero at 7.05 eV, but with an ε₂ of 3.4 that is too damped to count as a plasmon. With such a loss a zero counts only if its width is under a fifth of its energy, and this one's width is more than that energy. The lowest zero that is sharp, or has little loss, is the plasmon at 14.63 eV.", "Up to 8 eV, the mean ε₂ of the transitions between bands has a local peak of 20 at 2.0 eV. It is already over 1 at 0.3 eV, the lowest energy that is looked at, so no onset is given. A clear window, in which it stays under 1 just above the plasmon, is looked for only where the plasmon lies under 5 eV.", "Between 0.5 and 5 eV, a small sphere of it in water absorbs with its most prominent peak at 4.08 eV, where its cross-section for each volume is 114 μm² per μm³ and ε is −3.3 + 3.8i for the polarisation that absorbs most. The sphere's plasmon needs ε₁ near −3.5 and a small ε₂.", "From 7.02 eV to 7.38 eV, ε₁ is negative for one polarisation and positive for another. But to count as hyperbolic it has to be larger in size than ε₂ in both, and no such range is 0.05 eV wide. Within that stretch it comes nearest at 7.27 eV, where ε is 0.07 + 3.4i across c and −0.07 + 3.4i along c."]}, "run_times": {"this_property": ["r²SCAN single point with independent-particle optics (8 atoms, 500 k-points, 98 bands, k·p interpolation between the k-points): 62 s on 4 vCPUs (AMD EPYC)."]}}